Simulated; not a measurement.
{"formula": "Sr3Ag2Au3", "space_group": "Cmcm", "property": "relaxed structure and formation energy", "method": {"name": "r²SCAN", "program": "dft", "known_error": "On alloys and other crystals with few anions or none in our tests, it missed measured formation enthalpies by 0.05 eV per atom and volumes by 1.5% on average. Its competing phases and elements may have used any of our builds. Put on one zero, their energies agreed within 0.13 meV per atom in nine of ten, but about one magnetic run in fifty ended in another state."}, "notes": ["A learned potential took the relaxation's first steps, and DFT finished it. No distortion of lower symmetry was looked for, except any that an order of spins or orbitals brings, so the crystal may be unstable against one.", "The values with spin–orbit coupling rest on a further run, with no atom moved. All the others leave it out.", "The hull is built from a list of measured and predicted phases of these elements, in the same method. Most of those were relaxed by a learned potential and then loosely by DFT, which in a few left the potential's cell as it was.", "In our tests the cohesive energies of 22 transition metals missed by 0.4 eV per atom on average, and a compound carries its elements' errors in proportion.", "The states at the Fermi level are averaged over about 0.1 eV.", "A label such as Sr1 counts that element's sites, in the structure's order.", "The formation energy is relative to fcc Sr (ferromagnetic in r²SCAN, unlike the real metal; the moments lower that metal by about 8 meV per Sr atom), fcc Ag and fcc Au.", "Our list of phases has no other structure of this formula, so none was compared."], "values": {"formation_energy_eV_per_atom": -0.619, "energy_above_hull_meV_per_atom": 18, "cohesive_energy_eV_per_atom": 3.29, "band_gap_eV": 0.0, "states_at_fermi_level_per_eV_per_atom": 0.28, "unenhanced_sommerfeld_coefficient_mJ_per_K2_per_mol_of_atoms": 0.66, "density_g_per_cm3": 8.44, "volume_Å3_per_atom": 26.31, "magnetic_order": "none", "formation_energy_with_spin_orbit_eV_per_atom": -0.617, "band_gap_with_spin_orbit_eV": 0.0, "states_at_fermi_level_with_spin_orbit_per_eV_per_atom": 0.29, "dimensions_of_bonding": 3, "is_polar": false, "nearest_neighbours_Å": {"Ag–Au": 2.77, "Sr–Ag": 3.27, "Sr–Au": 3.27}, "neighbours": {"Sr1": "5 Au (3 at 3.28 and 2 at 3.38 Å), 4 Ag at 3.44 Å and 6 Sr (2 at 3.94 and 4 at 4.16 Å)", "Sr2": "4 Ag (2 at 3.27, 1 at 3.43 and 1 at 3.48 Å), 7 Au at 3.27 to 3.57 Å and 4 Sr (1 at 3.83, 1 at 3.94 and 2 at 4.16 Å)", "Ag": "4 Au (2 at 2.77, 1 at 2.81 and 1 at 3.06 Å) and 6 Sr at 3.27 to 3.48 Å", "Au1": "2 Ag at 2.81 Å (114° apart) and 7 Sr (1 at 3.28 and 6 at 3.38 Å)", "Au2": "3 Ag (2 at 2.77 and 1 at 3.06 Å), 1 Au at 2.82 Å and 6 Sr at 3.27 to 3.57 Å"}, "lowest_mixture_of_other_formulas": [{"formula": "SrAgAu", "space_group": "Pnma", "share_of_atoms": 0.75, "formation_energy_eV_per_atom": -0.576, "structure_is_by_analogy": true}, {"formula": "SrAu", "space_group": "P2_1/m", "share_of_atoms": 0.25, "formation_energy_eV_per_atom": -0.822, "structure_is_from": "the Materials Project"}], "energy_above_that_mixture_meV_per_atom": 18}, "structure": {"cell": {"a": 4.678, "b": 11.422, "c": 15.757}, "sites": [["Sr", "4c", 0, 0.1319, 0.25], ["Sr", "8f", 0, 0.4098, 0.1023], ["Ag", "8f", 0, 0.2898, 0.6006], ["Au", "4c", 0, 0.8451, 0.25], ["Au", "8f", 0, 0.1088, 0.0423]], "relaxed_in": "r²SCAN", "before_relaxation": {"source": "a calculated one from the Alexandria database", "space_group": "Cmcm", "cell": {"a": 4.689, "b": 11.576, "c": 15.965}, "sites": [["Sr", "4c", 0, 0.134, 0.25], ["Sr", "8f", 0, 0.4102, 0.1018], ["Ag", "8f", 0, 0.2895, 0.6023], ["Au", "4c", 0, 0.8487, 0.25], ["Au", "8f", 0, 0.1077, 0.0425]]}}, "notes_on_the_results": {"notes": ["The relaxed crystal is itself among the listed phases, one from Alexandria.", "No lower state came from starting with parallel spins.", "Its electrons could fill whole bands, but these overlap the next by at least 1.53 eV."]}, "run_times": {"relaxation_and_ground_state": ["The learned potential PET-MAD, first guess at the structure, which DFT may not use (16 atoms): 17 s on 4 vCPUs (AMD EPYC).", "r²SCAN single point, 2 runs (16 atoms): 28 s (96 k-points, light settings) and 49 s (24 k-points, spin-polarised) on 4 vCPUs (Intel Xeon).", "r²SCAN single point, 3 runs (16 atoms): from 13 s to 26 s (both of those: 96 k-points, spin-polarised, light settings) on 16 vCPUs, summing to 52 s.", "r²SCAN relaxation (16 atoms, 96 k-points, 4 steps): 11 s on 16 vCPUs (AMD EPYC).", "r²SCAN single point with band energies (16 atoms, 120 k-points, bands at 112 k-points): 39 s on 16 vCPUs (Intel Xeon).", "r²SCAN single point with density of states (16 atoms, 54 k-points, 432-point k-mesh for the density of states): 13 s on 16 vCPUs (AMD EPYC).", "r²SCAN+SOC single point with density of states (16 atoms, 54 k-points, 432-point k-mesh for the density of states): 4.4 min on 16 vCPUs (Intel Xeon).", "Together these used 1.8 vCPU-hours."]}}